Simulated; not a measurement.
{"formula": "Y2FeB", "space_group": "R3m", "property": "orbital make-up of the electronic states", "method": {"name": "r²SCAN+rVV10, with Löwdin's projections of the states", "program": "our DFT code", "known_error": "In our tests on 61 crystals, our DFT code and VASP agreed within 0.05 eV on a centre and 1 point on a share nine times in ten, but another choice of orbitals often changes a share by 10 to 60% of itself, and typically moves a centre by 0.1 eV, or by 0.3 for an early metal's d and 0.7 for a metal's p."}, "notes": ["Our DFT code projects the states on free atoms' orbitals, made orthogonal by Löwdin's method, and our own script averages over energy, so counts and shares are approximate.", "A shell's centre is the mean energy of the middle 80% of its filled states, over all its element's atoms, and its marks are the means around their 10% and 90% points. Its count includes its share of the bonds, so a formally empty shell has one too.", "Energies are from the Fermi level, and states are counted down to −12 eV, or −17 for Y 4d and B 2p. A shell may have gaps between its marks, so its centre is a mean and needn't be a level. Weight in a distant band can pull a mark far out, and the centre too.", "Densities of states are of both spins, and are converged to about 5%, except beside narrow peaks and in dips. Those at the Fermi level are averaged over about 0.1 eV, so beside a steep edge they take in its tail.", "The rest of the states lies in shells that aren't named, such as most elements' outer s, or in no orbital, as between the atoms. Most metals' empty p shells aren't projected on, so their neighbours' counts and shares take in part of that weight.", "The d shell of Y is wide enough to take in part of the neighbours' states, so its weight in the filled states and at the Fermi level can be too high.", "The remaining notes are on the crystal's structure and ground state.", "r²SCAN puts the magnetic metals Cr, Fe and Co too low in energy beside many of their compounds, so one that has been made can seem unstable, most of all where that element is among its competing phases.", "r²SCAN+rVV10 can give a metal moments that are too large, or that the real one lacks, and can choose the wrong order."], "structure": {"cell": {"a": 3.645, "c": 21.155}, "sites": [["Y", "3a", 0, 0, 0], ["Y", "3a", 0, 0, 0.1751], ["Fe", "3a", 0, 0, 0.4199], ["B", "3a", 0, 0, 0.7554]], "relaxed_in": "r²SCAN+rVV10", "starting_structure": "a calculated one from the Alexandria database"}, "values": {"filled_shells": {"Y 4d": {"electrons_per_atom": 2.0, "centre_eV": -1.71, "lower_mark_eV": -5.1, "upper_mark_eV": -0.3}, "Fe 3d": {"electrons_per_atom": 6.8, "centre_eV": -2.16, "lower_mark_eV": -3.8, "upper_mark_eV": -0.6}, "B 2p": {"electrons_per_atom": 2.7, "centre_eV": -2.81, "lower_mark_eV": -4.2, "upper_mark_eV": -0.7}}, "states_at_the_fermi_level_per_eV_per_atom": 0.59, "mean_states_per_eV_per_atom_in_ranges_from_the_fermi_level": {"−1.5 to 0 eV": 0.89, "−0.3 to 0 eV": 0.62, "0 to 0.3 eV": 0.6, "0 to 1.5 eV": 0.95}, "shares_at_the_fermi_level_percent": {"Y 4d": 51, "Fe 3d": 22, "B 2p": 15, "the rest": 12}, "states_at_the_fermi_level_per_eV_per_atom_of_its_element": {"Y 4d": 0.6, "Fe 3d": 0.51, "B 2p": 0.36}}, "ground_state": {"method": "r²SCAN+rVV10", "program": "our DFT code", "energy_above_hull_meV_per_atom": 126, "magnetic_order": "ferromagnetic"}, "notes_on_the_results": {"notes": ["Within 1.5 eV of the Fermi level the density of states, per eV and atom and averaged over about 0.1 eV, is highest (1.36) at +1.05 eV. Within 1.5 eV of the Fermi level it is lowest (0.48) at +0.40 eV."]}, "run_times": {"this_property": ["Our DFT code, r²SCAN+rVV10 single point with density of states (4 atoms, 11×11×11 k-mesh, 21×21×21 k-mesh for the density of states, spin-polarised): 55 s on 16 vCPUs (AMD EPYC)."]}}